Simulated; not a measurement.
{"formula": "Y2SnCl8", "space_group": "C2/m", "property": "effective masses", "method": {"name": "r²SCAN+rVV10 without spin–orbit coupling or phonons, as the bare bands' conductivity masses, averaged over each edge's carriers at 300 K", "program": "The DFT code and BoltzTraP2 26.3.1", "known_error": "We have no test on bands as narrow as its holes', whose masses depend strongly on the functional, and whose real carriers often hop as small polarons, while in our tests the electrons' masses of 12 semiconductors were 8% off HSE06's."}, "notes": ["A carrier's mass is the harmonic mean over directions.", "The distance to the next band is the least at one k-point, among the states within 0.1 eV of the edge.", "Spin–orbit coupling on its heavy atoms can change the masses markedly.", "Coordinates of k are in the reciprocal axes of the conventional cell.", "The remaining notes are on the crystal's structure and ground state.", "The gap of a halide in r²SCAN+rVV10 is typically 25 to 35% too narrow, by our tests."], "values": {"electron_mass_mₑ": 1.5, "electron_masses_by_direction_mₑ": {"along b": 1.1, "at 31° from c": 1.6, "at 12° from [10−1]": 2.2}, "electron_mass_within_layers_mₑ": 1.3, "electron_density_of_states_mass_mₑ": 1.4, "effective_density_of_conduction_states_at_300_K_per_cm3": 4.3e+19, "conduction_bottom_at": "Γ", "distance_to_the_next_conduction_band_eV": 0.34, "hole_mass_mₑ": 3.0, "hole_masses_by_direction_mₑ": {"at 27° from c": 1.6, "along b": 4.9, "at 8° from [10−1]": 7.2}, "hole_mass_within_layers_mₑ": 2.7, "hole_density_of_states_mass_mₑ": 4.6, "effective_density_of_valence_states_at_300_K_per_cm3": 2.5e+20, "valence_top_at": "zone-boundary point k = (0, 0, 0.5)", "distance_to_the_next_valence_band_eV": 1.17}, "structure": {"cell": {"a": 20.251, "b": 3.873, "c": 7.169, "beta": 89.38}, "sites": [["Y", "4i", 0.3378, 0, 0.6614], ["Sn", "2a", 0, 0, 0], ["Cl", "4i", 0.1122, 0, 0.5513], ["Cl", "4i", 0.1422, 0, 0.0575], ["Cl", "4i", 0.2622, 0, 0.3178], ["Cl", "4i", 0.4757, 0, 0.7293]], "relaxed_in": "r²SCAN+rVV10", "starting_structure": "a calculated one from the Alexandria database"}, "ground_state": {"method": "r²SCAN+rVV10", "program": "dft", "energy_above_hull_meV_per_atom": 57, "magnetic_order": "none"}, "run_times": {"this_property": ["r²SCAN+rVV10 single point with band energies, 5 runs (11 atoms, 36 k-points): from 7 s (bands at 216 k-points) to 13 s (bands at 320 k-points) on 16 vCPUs (Intel Xeon), summing to 57 s.", "r²SCAN+rVV10 single point with band energies (11 atoms, 36 k-points, bands at 1 k-point): 7 s on 4 vCPUs (Intel Xeon).", "BoltzTraP2, band interpolation and Boltzmann transport (11 atoms, 3 bands, 538 irreducible k-points): 4 s on 4 vCPUs (AMD EPYC).", "Together these used 16 vCPU-minutes."]}}